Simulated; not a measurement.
{"formula": "B6P", "space_group": "R-3m", "property": "relaxed structure and ground state", "method": {"name": "revPBE", "program": "dft", "in_general": "The crystal is relaxed with density functional theory in a plane-wave PAW code, using revPBE, a GGA functional, with spin. DFT starts from a learned potential's guess (PET-MAD or PET-OMat) where that lies near the starting structure, and from the starting structure too where the guess goes far. A few collinear magnetic orders are tried wherever a moment survives, and the relaxation keeps the starting symmetry unless such an order lowers it. All this is at 0 K, for perfectly ordered crystals, without zero-point energy, spin–orbit coupling, a Hubbard U or long-range dispersion forces."}, "values": {"volume_Å3_per_atom": 8.9, "density_g_per_cm3": 2.55, "formation_energy_eV_per_atom": -0.291, "band_gap_eV": 2.48, "least_direct_gap_eV": 2.52, "magnetic_order": "none"}, "structure": {"cell": {"a": 6.019, "c": 11.913}, "sites": [["B", "18h", 0.1046, 0.8954, 0.3826], ["B", "18h", 0.1554, 0.8446, 0.5285], ["P", "6c", 0, 0, 0.0949]], "relaxed_in": "revPBE", "starting_structure": "a calculated one from the Materials Project", "before_relaxation": {"space_group": "R-3m", "cell": {"a": 5.979, "c": 11.828}, "sites": [["B", "18h", 0.1046, 0.8954, 0.3826], ["B", "18h", 0.1556, 0.8444, 0.5285], ["P", "6c", 0, 0, 0.0947]]}}, "notes_on_the_results": {"notes": ["Relaxed B₆P: space group R-3m, 14 atoms in the primitive cell, 8.90 Å³ per atom, 2.55 g/cm³", "Neighbours: B1 has 6 B at 1.75 to 1.89 Å. B2 has 5 B (2 at 1.76, 2 at 1.78 and 1 at 1.82 Å) and 1 P at 1.93 Å. P has 3 B at 1.93 Å and 1 P at 2.26 Å.", "Formation energy: −0.291 eV per atom, from α-rhombohedral B (space group R-3m) and black P (space group Cmce; measured enthalpies usually start from red P or else from white P, which lies higher).", "Magnetism: no moments survive from a start with parallel spins.", "Band gap (revPBE): 2.48 eV, indirect, from the zone-boundary point k = (0, 0, 1.5) to the zone-boundary point k = (0.5, 0, 0.5). The least direct gap is 2.52 eV, at the zone-boundary point k = (0.5, 0, 0.5). Here k is in the reciprocal axes of the conventional cell."]}, "run_times": {"this_calculation": ["revPBE single point, 2 runs (14 atoms): 3 s (7×7×7 k-mesh) and 5 s (80 k-points, spin-polarised) on 4 vCPUs (AMD EPYC).", "revPBE relaxation (14 atoms, 80 k-points, 6 steps): 4 s on 4 vCPUs (AMD EPYC).", "revPBE single point with band energies, 2 runs (14 atoms, 80 k-points): 3 s (bands at 53 k-points) and 4 s (bands at 71 k-points) on 4 vCPUs (AMD EPYC).", "Together these used 76 vCPU-seconds."]}}